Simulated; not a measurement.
{"formula": "LaPdPtGa", "space_group": "P-3m1", "property": "plasma frequency and Fermi velocity", "method": {"name": "r²SCAN", "program": "The DFT code and BoltzTraP2 26.3.1", "known_error": "In our tests on 28 metals, its plasma frequencies missed the measured ones by 13% in the median and were mostly too high, most of all in the magnets Fe and FeSn, at 1.7 and 2.6 times the measured."}, "notes": ["BoltzTraP2 interpolated the bands from 1100 irreducible k-points. The sums over the Fermi surface are at 300 K, without spin–orbit coupling. The plasma frequency is Drude's, unscreened. All electrons are taken to have one mean free path λ, which isn't calculated. Correlations that make electrons heavier are left out."], "values": {"plasma_frequency_eV": 4.73, "rms_fermi_velocity_1e5_m_per_s": 6.24, "resistivity_times_mean_free_path_1e-16_ohm_m2": 14.6, "lowest_plasma_frequency_eV": 3.7, "highest_plasma_frequency_eV": 5.17, "resistivity_times_mean_free_path_along_best_axis_1e-16_ohm_m2": 12.6, "resistivity_times_mean_free_path_along_worst_axis_1e-16_ohm_m2": 21.5}, "structure": {"cell": {"a": 4.414, "c": 9.818}, "sites": [["La", "2d", "1/3", "2/3", 0.2452], ["Pd", "2d", "1/3", "2/3", 0.561], ["Pt", "2d", "1/3", "2/3", 0.9279], ["Ga", "1a", 0, 0, 0], ["Ga", "1b", 0, 0, 0.5]], "relaxed_in": "r²SCAN", "starting_structure": "a calculated one from the Open Quantum Materials Database"}, "ground_state": {"method": "r²SCAN", "program": "dft", "energy_above_hull_meV_per_atom": 49, "magnetic_order": "none"}, "notes_on_the_results": {"notes": ["The plasma frequency is 5.17 eV in the ab plane and 3.70 along c, with a root mean square of 4.73. On their own k-mesh, these sums have 0.46 states per eV and atom at the Fermi level.", "The resistivity times λ is 12.6 × 10⁻¹⁶ Ω m² in the ab plane and 21.5 along c, with a harmonic mean of 14.6."]}, "run_times": {"this_property": ["r²SCAN single point with band energies (8 atoms, 300 k-points, bands at 60 k-points): 15 s on 4 vCPUs (AMD EPYC).", "r²SCAN single point with band energies, 6 runs (8 atoms, 300 k-points): from 9 s (bands at 165 k-points) to 18 s (bands at 320 k-points) on 16 vCPUs (AMD EPYC), summing to 92 s.", "BoltzTraP2, band interpolation and Boltzmann transport, 4 runs (8 atoms): from 7 s (5 bands, 60 irreducible k-points) to 21 s (6 bands, 1,100 irreducible k-points) on 4 vCPUs (Intel Xeon), summing to 49 s.", "Together these used 29 vCPU-minutes."]}}